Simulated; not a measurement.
{"formula": "RbCeTeCl2", "space_group": "Cmcm", "property": "magnetic ground state among collinear orders", "method": {"name": "r²SCAN+rVV10", "program": "dft", "known_error": "On compounds of Ce, Yb and the actinides in our tests, it told rightly whether a magnet has a net moment or is an antiferromagnet in 29 of 41, and gave moments to 30 of 43 that have no magnetic order. Its competing phases and elements may have used any of our builds. Put on one zero, their energies agreed within 0.13 meV per atom in nine of ten, but about one magnetic run in fifty ended in another state."}, "notes": ["The moments are spins alone, and a site's is that within a sphere whose radius is about 0.4 of its atom's shortest bond.", "The values with spin–orbit coupling rest on a further run, with no atom moved and the spins started along c. All the others leave it out. A small change in Ce's spin doesn't show that the coupling matters little.", "r²SCAN leaves the 4f electron of trivalent Ce at the Fermi level, which can make an insulator a metal. A partly filled 4f shell has several states in r²SCAN, and a calculation can end in one that is up to 0.1 eV per atom above the lowest.", "Beside the open 4f shell of trivalent Ce, Eu or Yb, the gap in r²SCAN+rVV10 usually opens at the 4f levels, and was 4 to 8 times too narrow in our tests on five oxides.", "The moment on Ce is the spin alone, without the orbital moment, which opposes the spin and is usually larger."], "caution": "Some of these results are doubtful; see the notes after them.", "structure": {"cell": {"a": 4.566, "b": 17.114, "c": 9.086}, "sites": [["Rb", "4c", 0, 0.2777, 0.25], ["Ce", "4a", 0, 0, 0], ["Te", "4c", 0, 0.5124, 0.25], ["Cl", "8f", 0, 0.1578, 0.5264]], "relaxed_in": "r²SCAN+rVV10", "starting_structure": "a calculated one from the Alexandria database"}, "values": {"magnetic_order": "antiferromagnetic", "kind_of_order_is_decided_in_this_method": true, "net_moment_μB_per_formula_unit": 0.0, "site_moments_μB": {"Ce": [1.0, -1.0]}, "with_spin_orbit": {"sizes_of_spin_moments_μB": {"Ce": 0.99}}, "without_it_on_the_same_k_points": {"sizes_of_spin_moments_μB": {"Ce": 1.01}}, "list_of_orders": [{"order": "the ground state's order (spins opposed in all of the Ce–Ce pairs at 4.54 Å, none at 4.57 Å, all at 6.44 Å and none at 8.86 Å)", "energy_meV_per_magnetic_atom": -2.2}, {"order": "spins opposed in all of the Ce–Ce pairs at 4.54 Å, none at 4.57 Å, all at 6.44 Å and all at 8.86 Å", "energy_meV_per_magnetic_atom": -2.2}, {"order": "spins opposed in half of the Ce–Ce pairs at 4.54 Å, all at 4.57 Å, half at 6.44 Å and half at 8.86 Å", "energy_meV_per_magnetic_atom": -1.7}, {"order": "spins opposed in none of the Ce–Ce pairs at 4.54 Å, all at 4.57 Å, all at 6.44 Å and half at 8.86 Å", "energy_meV_per_magnetic_atom": -1.6}, {"order": "parallel spins", "energy_meV_per_magnetic_atom": 0}]}, "ground_state": {"method": "r²SCAN+rVV10", "program": "dft", "energy_above_hull_meV_per_atom": 67}, "notes_on_the_results": {"notes": ["By their coarse meshes of k-points, the list's energies can be several meV off.", "Spins are opposed in all of the Ce–Ce pairs at 4.54 Å and in none at 4.57 Å. The spins form alternating (001) layers, 4.5 Å apart. The pairs that Te bridges at over 140° are Ce–Te–Ce at 6.44 Å (172°), all opposed.", "This is the lowest state found from ten collinear starts. The list's distances and energies, per Ce, are from rougher runs with fewer k-points, on the structure relaxed from parallel spins. With the full k-points, and relaxed only where that promised a gain, this state lies 1.3 meV per Ce below parallel spins. Relaxing this order promised next to no gain, so its structure is the one to which the parallel start relaxed. The list leaves out further states, from −0.9 up."]}}